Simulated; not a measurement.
{"formula": "YAuSe2", "space_group": "Pmn2_1", "property": "electronic permittivity and Born charges", "method": {"name": "HSE06 perturbation theory, with the ions held, on the structure from r²SCAN+rVV10", "program": "dft", "known_error": "In our tests of HSE06 on 19 crystals without moments, the electronic permittivity was typically 2% from the measured one, and at worst 35% too low."}, "notes": ["The indices and the reflectance, at normal incidence, hold well below the gap and above the vibrations, and the polarisability is by Clausius and Mossotti's relation. A single permittivity is a mean over directions, and the single index and the reflectance follow from the mean electronic permittivity. The principal indices are listed lowest first, and the birefringence is their spread.", "Tensors have x along a and y in the plane of a and b, and a Born tensor is that of the atom at its site's listed position, with a row for each direction of the field. An element's sites are numbered in the structure's order.", "The structure's stability wasn't tested in HSE06.", "The values leave out spin–orbit coupling.", "The remaining notes are on the crystal's structure and ground state.", "The gap in r²SCAN+rVV10 is typically 20 to 30% too narrow, by our tests.", "With spin–orbit coupling a gap in r²SCAN+rVV10 is usually too narrow, so it needn't be nearer the real one than the gap without."], "caution": "Some of these results are doubtful; see the notes after them.", "structure": {"cell": {"a": 4.243, "b": 7.33, "c": 6.412}, "sites": [["Y", "2a", 0, 0.2481, 0], ["Au", "2a", 0, 0.7626, 0.058], ["Se", "2a", 0, 0.5361, 0.3348], ["Se", "2a", 0, 0.9348, 0.7292]], "relaxed_in": "r²SCAN+rVV10", "starting_structure": "a calculated one from the Alexandria database"}, "values": {"electronic_permittivity": 7.94, "refractive_index": 2.82, "principal_refractive_indices": [2.695, 2.808, 2.946], "birefringence": 0.251, "reflectance_below_the_gap": 0.227, "electronic_polarisability_Å3_per_formula_unit": 16.6, "electronic_permittivity_tensor": [[7.26, 0, 0], [0, 8.68, 0], [0, 0, 7.89]], "born_charges_e": [{"site": "Y", "mean": 4.23, "tensor": [[4.4, 0, 0], [0, 4.48, 0.17], [0, -0.29, 3.8]]}, {"site": "Au", "mean": 0.36, "tensor": [[-0.15, 0, 0], [0, 0.6, -0.26], [0, -0.05, 0.63]]}, {"site": "Se1", "mean": -2.14, "tensor": [[-2.03, 0, 0], [0, -2.41, -0.66], [0, -0.83, -1.99]]}, {"site": "Se2", "mean": -2.45, "tensor": [[-2.22, 0, 0], [0, -2.67, -0.69], [0, -0.73, -2.45]]}]}, "ground_state": {"method": "r²SCAN+rVV10", "program": "dft", "energy_above_hull_meV_per_atom": 68, "magnetic_order": "none"}, "notes_on_the_results": {"notes": ["Those differ slightly, which adds to the error of any difference between the runs, and can by itself fail a check.", "The field's first k-mesh was too coarse, so HSE06's response is from a finer one.", "Where the gap without exact exchange is narrow or closed, as it is here, HSE06's electronic permittivity can be far off."]}, "run_times": {"this_property": ["HSE06 single point (8 atoms, 24 k-points): 12 s on 16 vCPUs (AMD EPYC).", "HSE06 DFPT permittivity and Born charges with their ground state (8 atoms, 24 k-points): 6.8 min on 16 vCPUs (AMD EPYC).", "r²SCAN DFPT permittivity and Born charges with their ground state (8 atoms, 24 k-points): 59 s on 4 vCPUs (AMD EPYC).", "r²SCAN DFPT permittivity and Born charges with their ground state (8 atoms, 90 k-points, further k-points of its own for the field's response): 44 s on 16 vCPUs (AMD EPYC).", "HSE06 DFPT permittivity and Born charges with their ground state (8 atoms, 108 k-points, further k-points of its own for the field's response): 99 s on 32 vCPUs (Intel Xeon).", "Together these used 3.0 vCPU-hours."]}}